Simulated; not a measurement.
{"formula": "CrVO3", "space_group": "P1", "property": "magnetic ground state among collinear orders", "method": {"name": "r²SCAN+U (U = 1 eV on Cr and 1 eV on V)", "program": "dft", "known_error": "On oxides and halides with a U in our tests, it told rightly whether a magnet has a net moment or is an antiferromagnet in 158 of 184, missed measured ordered moments by 0.3 μB on average, and gave an order to 10 of 11 that really have none. Its competing phases and elements may have used any of our builds. Put on one zero, their energies agreed within 0.13 meV per atom in nine of ten, but about one magnetic run in fifty ended in another state."}, "notes": ["The moments are spins alone, and a site's is that within a sphere whose radius is about 0.4 of its atom's shortest bond.", "A label such as Cr1 counts that element's sites, in the structure's order.", "In our tests on oxides, the gap in r²SCAN with a U missed measured ones by 0.5 eV on average, and was about as often too wide as too narrow."], "caution": "Some of these results are doubtful; see the notes after them.", "structure": {"cell": {"a": 4.992, "b": 5.429, "c": 8.644, "alpha": 105.4, "beta": 90.03, "gamma": 117.37}, "sites": [["Cr", "1a", 0, 0, 0], ["Cr", "1a", 0.0398, 0.0834, 0.3488], ["Cr", "1a", 0.2496, 0.5006, 0.749], ["Cr", "1a", 0.4982, 0.001, 0.5012], ["V", "1a", 0.2964, 0.5931, 0.0989], ["V", "1a", 0.5461, 0.0936, 0.8485], ["V", "1a", 0.7441, 0.4913, 0.2511], ["V", "1a", 0.7931, 0.5924, 0.5994], ["O", "1a", 0.2004, 0.7946, 0.3009], ["O", "1a", 0.2387, 0.7911, 0.9504], ["O", "1a", 0.2486, 0.7935, 0.646], ["O", "1a", 0.2968, 0.2874, 0.2022], ["O", "1a", 0.294, 0.2914, 0.8942], ["O", "1a", 0.3339, 0.2883, 0.5488], ["O", "1a", 0.7022, 0.7882, 0.8007], ["O", "1a", 0.7423, 0.7961, 0.4535], ["O", "1a", 0.7436, 0.7937, 0.1457], ["O", "1a", 0.7968, 0.2893, 0.3964], ["O", "1a", 0.8019, 0.294, 0.7007], ["O", "1a", 0.8389, 0.289, 0.0499]], "relaxed_in": "r²SCAN+U (U = 1 eV on Cr and 1 eV on V)", "starting_structure": "a calculated one from the Materials Project"}, "values": {"magnetic_order": "antiferromagnetic", "kind_of_order_is_decided_in_this_method": true, "net_moment_μB_per_formula_unit": 0.0, "site_moments_μB": {"Cr1": [2.4, -2.4], "Cr2": [2.39, -2.39], "Cr3": [2.36, -2.36], "Cr4": [2.41, -2.41], "V1": [1.51, -1.51], "V2": [1.47, -1.47], "V3": [1.5, -1.5], "V4": [1.5, -1.5]}, "list_of_orders": [{"order": "the ground state's order (spins opposed in all of the Cr2–V3 pairs at 2.73 Å, all of the Cr4–V4 pairs at 2.73 Å, all of the Cr1–V1 pairs at 2.74 Å, all of the Cr4–V2 pairs at 2.92 Å, none of the V1–V3 pairs at 2.95 Å, all of the Cr2–V4 pairs at 3.64 Å, all of the Cr4–V3 pairs at 3.66 Å and all of the Cr2–V1 pairs at 3.66 Å)", "energy_meV_per_magnetic_atom": -20}, {"order": "spins opposed in none of the Cr2–V3 pairs at 2.73 Å, all of the Cr4–V4 pairs at 2.73 Å, all of the Cr1–V1 pairs at 2.74 Å, all of the Cr4–V2 pairs at 2.92 Å, none of the V1–V3 pairs at 2.95 Å, none of the Cr2–V4 pairs at 3.64 Å, all of the Cr4–V3 pairs at 3.66 Å and none of the Cr2–V1 pairs at 3.66 Å", "energy_meV_per_magnetic_atom": -15.4}, {"order": "spins opposed in none of the Cr2–V3 pairs at 2.73 Å, all of the Cr4–V4 pairs at 2.73 Å, all of the Cr1–V1 pairs at 2.74 Å, all of the Cr4–V2 pairs at 2.92 Å, all of the V1–V3 pairs at 2.95 Å, none of the Cr2–V4 pairs at 3.64 Å, all of the Cr4–V3 pairs at 3.66 Å and all of the Cr2–V1 pairs at 3.66 Å", "energy_meV_per_magnetic_atom": -13.7}, {"order": "Cr opposed to V (spins opposed in all of the Cr2–V3 pairs at 2.73 Å, all of the Cr4–V4 pairs at 2.73 Å, all of the Cr1–V1 pairs at 2.74 Å, all of the Cr4–V2 pairs at 2.92 Å, none of the V1–V3 pairs at 2.95 Å, all of the Cr2–V4 pairs at 3.64 Å, all of the Cr4–V3 pairs at 3.66 Å and all of the Cr2–V1 pairs at 3.66 Å)", "energy_meV_per_magnetic_atom": -2.2}, {"order": "parallel spins", "energy_meV_per_magnetic_atom": 0}]}, "ground_state": {"method": "r²SCAN+U", "program": "dft", "energy_above_hull_meV_per_atom": 5}, "notes_on_the_results": {"notes": ["By their coarse meshes of k-points, the list's energies can be several meV off.", "Spins are opposed in all of the Cr4–V4 pairs at 2.72 Å and in all of the Cr2–V3 pairs at 2.72 Å.", "This is the lowest state found from 51 collinear starts. The list's distances and energies, per Cr or V atom, are from rougher runs with fewer k-points, on the structure relaxed from parallel spins. With the two compared states relaxed and with the full k-points, this state lies 26 meV per Cr or V atom below parallel spins. The list leaves out further states, from −13.7 up.", "The electrons with a U may settle in several states, and this is the lowest that a search found in this cell."]}}